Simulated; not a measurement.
{"formula": "Na3WF7", "space_group": "Cm", "property": "lattice thermal conductivity", "of": {"temperature_K": 300}, "method": {"name": "harmonic phonons by finite displacements in r²SCAN+U", "program": "Our DFT code for the forces and phonopy 4.13 for the interpolation, with our own scripts for the force constants and sums", "known_error": "In our tests of r²SCAN, 11 of 136 crystals with a measured structure had an imaginary mode, and in 7 crystals whose lowest mode was at 20i to 73i cm⁻¹, VASP's lay within 9 cm⁻¹ of it."}, "notes": ["Wavevectors q are in the reciprocal axes of the conventional cell.", "The values leave out spin–orbit coupling.", "The remaining notes are on the crystal's structure and ground state.", "The gap in r²SCAN+U may be too narrow, but a U on Mo or W can also open a gap in a crystal that is really a metal.", "The magnetic orders were compared without spin–orbit coupling, which is strong on W, and can change which is lowest.", "r²SCAN+U can choose the wrong magnetic order, or give one to a crystal that really has none."], "caution": "Some of these results are doubtful; see the notes after them.", "values": {"conductivity_W_per_m_K": null}, "structure": {"cell": {"a": 7.501, "b": 7.772, "c": 6.09, "beta": 124.03}, "sites": [["Na", "2a", 0, 0, 0], ["Na", "4b", 0.0264, 0.2718, 0.5683], ["W", "2a", 0.4753, 0, 0.0315], ["F", "2a", 0.1485, 0, 0.7601], ["F", "2a", 0.3575, 0, 0.2674], ["F", "2a", 0.6585, 0, 0.8812], ["F", "4b", 0.1766, 0.3318, 0.3098], ["F", "4b", 0.3952, 0.2304, 0.8357]], "relaxed_in": "r²SCAN+U (U = 3 eV on W)", "starting_structure": "a calculated one from the Alexandria database"}, "ground_state": {"method": "r²SCAN+U", "program": "our DFT code", "energy_above_hull_meV_per_atom": 0, "magnetic_order": "ferromagnetic", "kind_of_order_is_decided_in_this_method": false}, "notes_on_the_results": {"notes": ["No conductivity was calculated, since the Boltzmann equation needs every phonon to be real.", "There are imaginary modes at 2 of the 6 wavevectors that were calculated. The lowest calculated mode is 20i cm⁻¹ at q = (1, 0, 1/2). It has 81% of its kinetic energy on F and 10% on W. F moves furthest. So the crystal would probably distort at 0 K, unless zero-point motion prevents it. Heat can make such a structure stable, which harmonic phonons can't show.", "The remaining notes are on the crystal's structure and ground state.", "The magnetic order is undecided, since the lowest states are too close to rank with confidence.", "The gap depends on the order: in r²SCAN+U and on the same k-points, another state, with opposed spins and no net moment, has a gap that is 0.05 eV wider."]}, "run_times": {"this_property": ["Our DFT code, r²SCAN+U single point, 39 runs (11 atoms, 96 k-points, spin-polarised): 38 to 85 s each on 4 vCPUs (Intel Xeon), summing to 40 min.", "Our DFT code, r²SCAN+U single point, 123 runs (22 atoms, 48 k-points, spin-polarised): 9 to 48 s each on 16 vCPUs, summing to 41 min.", "Our DFT code, PBEsol+U single point, 5 runs (11 atoms, spin-polarised): from 10 s (36 k-points, light settings) to 53 s (294 k-points) on 4 vCPUs (Intel Xeon), summing to 1.9 min.", "Our DFT code, PBEsol+U search for the lowest filling of the orbitals, 2 runs (11 atoms, 16 k-points, spin-polarised, light settings): 8 to 33 s each on 4 vCPUs (Intel Xeon).", "Our DFT code, PBEsol+U relaxation (11 atoms, 60 k-points, spin-polarised, 7 steps): 31 s on 4 vCPUs (Intel Xeon).", "Our DFT code, PBEsol+U single point with band energies, 2 runs (11 atoms, 294 k-points, spin-polarised): 9 s (bands at 20 k-points) and 22 s (bands at 130 k-points) on 16 vCPUs.", "Our DFT code, PBEsol+U DFPT permittivity and Born charges with their ground state (11 atoms, 60 k-points, further k-points of its own for the field's response, spin-polarised): 25 s on 16 vCPUs (Intel Xeon).", "phonopy, phonon spectrum and thermal properties from given force constants (11 atoms): 4 s on 4 vCPUs (AMD EPYC).", "phonopy, phonon density of states from given force constants (11 atoms): 3 s on 4 vCPUs (AMD EPYC).", "Together these used 14 vCPU-hours."]}}